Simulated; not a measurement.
{"formula": "Y3Rh", "space_group": "Pnma", "property": "magnetic moments under pressure", "method": {"name": "r²SCAN, from cells of slightly less and more volume with the shape and atoms relaxed, at 0 K", "program": "dft", "known_error": "In our tests of r²SCAN on three strongly magnetic metals, the net moment's fall with pressure was within 12% of the measured one in two of them, but three times too small in YFe₂, and in 29 crystals whose d ln m/d ln V was 1 or more, another meta-GGA found no magnetic order in half, and typically differed by a factor of two in the rest."}, "caution": "Some of these results are doubtful; see the notes after them.", "values": {"log_moment_slope_with_log_volume": 0.78, "hydrostatic_bulk_modulus_GPa": 57.2}, "structure": {"cell": {"a": 7.149, "b": 9.6, "c": 6.356}, "sites": [["Y", "4c", 0.0392, 0.25, 0.1407], ["Y", "8d", 0.1726, 0.0652, 0.6749], ["Rh", "4c", 0.3807, 0.25, 0.9435]], "relaxed_in": "r²SCAN", "starting_structure": "a calculated one from the Materials Project"}, "ground_state": {"method": "r²SCAN", "program": "dft", "energy_above_hull_meV_per_atom": 0, "magnetic_order": "ferromagnetic"}, "notes_on_the_results": {"notes": ["With 2% less and more volume (steps of 0.02 in ln V), and the shape and atoms relaxed, in the same magnetic order, the pressure changes by +1.19 and −1.10 GPa, which is a bulk modulus of 57.2 GPa. Each 1% of volume changes a by 0.21%, b by 0.48% and c by 0.31%.", "The integral of the spin density's size, which is 0.26 μB per atom, changes by −1.76% when squeezed and by +1.36% when stretched, so d ln m/d ln V is 0.78. The net moment changes by +0.011 and −0.014 μB per formula unit.", "In this method a strain lowers the structure's energy, so it is mechanically unstable, and these results are for it with its symmetry kept.", "The remaining notes are on the crystal's structure and ground state.", "DFT often gives a metal weak moments that the real one lacks, so this one's may not be real."]}, "run_times": {"this_property": ["r²SCAN relaxation in a fixed cell, 6 runs (16 atoms, 240 k-points, spin-polarised): from 1.7 min (2 steps) to 2.8 min (4 steps) on 16 vCPUs (AMD EPYC), summing to 13 min."]}}